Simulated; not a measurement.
{"formula": "BaTiO3", "space_group": "Pm-3m", "property": "lattice thermal conductivity", "of": {"temperature_K": 300}, "method": {"name": "harmonic phonons by finite displacements in r²SCAN", "program": "Our DFT code for the forces and phonopy 4.13 for the interpolation, with our own scripts for the force constants and sums", "known_error": "In our tests of r²SCAN, 11 of 136 crystals with a measured structure had an imaginary mode, and in 7 crystals whose lowest mode was at 20i to 73i cm⁻¹, VASP's lay within 9 cm⁻¹ of it."}, "notes": ["The remaining notes are on the crystal's structure and ground state.", "A measured crystal that otherwise matches it is reported with a distortion to a lower symmetry, which the calculated one lacks.", "The crystal lies 9 meV per atom above another structure of this formula, a measured one (COD 9016624) in space group R3m.", "A real form can lie above another if it is made at high pressure or temperature. DFT can also misrank two forms, as r²SCAN puts rutile above anatase, and hcp Co above bcc.", "The gap in r²SCAN is typically 20 to 30% too narrow, by our tests."], "caution": "Some of these results are doubtful; see the notes after them.", "structure": {"cell": {"a": 3.994}, "sites": [["Ba", "1a", 0, 0, 0], ["Ti", "1b", 0.5, 0.5, 0.5], ["O", "3c", 0, 0.5, 0.5]], "relaxed_in": "r²SCAN", "starting_structure": "a calculated one from the Materials Project"}, "values": {"conductivity_W_per_m_K": null}, "ground_state": {"method": "r²SCAN", "program": "our DFT code", "energy_above_hull_meV_per_atom": 9, "magnetic_order": "none"}, "notes_on_the_results": {"notes": ["No conductivity was calculated, since the Boltzmann equation needs every phonon to be real.", "There are imaginary modes at 4 of the 6 wavevectors that were calculated. The lowest calculated mode is 226i cm⁻¹ at Γ. It has 55% of its kinetic energy on O and 45% on Ti. So the crystal would distort at 0 K, unless zero-point motion prevents it. Heat can make such a structure stable, which harmonic phonons can't show."]}, "run_times": {"this_property": ["Our DFT code, r²SCAN single point, 5 runs (5 atoms, 8×8×8 k-mesh): 7 to 43 s each on 4 vCPUs (Intel Xeon), summing to 3.0 min.", "Our DFT code, r²SCAN single point, 11 runs: from 9 s (10 atoms, 256 k-points) to 47 s (20 atoms, 128 k-points) on 16 vCPUs (Intel Xeon), summing to 3.4 min.", "Our DFT code, r²SCAN DFPT permittivity and Born charges with their ground state (5 atoms, 256 k-points, 256-point k-mesh for the field's response in a reduced basis): 1.8 min on 4 vCPUs (Intel Xeon).", "phonopy, phonon spectrum and thermal properties from given force constants (5 atoms): 3 s on 4 vCPUs (AMD EPYC).", "phonopy, phonon density of states from given force constants (5 atoms): 3 s on 4 vCPUs (AMD EPYC).", "Together these used 73 vCPU-minutes."]}}